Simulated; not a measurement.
{"subject": "A step of wet etching: the Ga–O bond of Ga(OH)₂(H₂O)–OGa(OH)₂(H₂O), attacked in water by H₂O₂, keeping its O–O bond, with 3 further water molecules", "context": "The cluster is a free molecule that stands for one site of Ga₂O₃, with no lattice to hold it. A metal starts with at most four neighbours here, fewer than it has in many solids, and so may react far more easily than its film. Its levels include its uptake of water, which is taken to be fast, so they aren't like for like with a nonmetal's. It can take up only the case's own few waters, which it shares with any second metal, so it may still have too few. The etchant is met in peroxide baths. Clusters and etchants are crossed systematically, so this needn't be a workable etch, and one step's rate isn't a film's etch rate.", "cluster_smiles": "[OH][Ga]([OH])(<-[OH2])[O:2][Ga:1]([OH])([OH])<-[OH2]", "etchant_smiles": "[OH:3]O", "numbered_atoms": "1 is the centre, 2 leaves it, and 3 or an atom like it attacks. Protons on N, O, S and halogens are free to move, so the names are of the starting forms.", "total_charge": 0, "method": {"search": "A learned potential (OrbMol-v2), with a correction for the solvent that we fitted to DFT, searched at random for the complexes, intermediates and saddles, with protons passing directly or by way of the other molecules. It kept only paths on which the named etchant breaks the named bond, though a water may bind the centre too, and which leave the cluster's other bonds whole. So an attack by another of the molecules, on another bond or on a capping group may be faster. It also left out structures with a further bridge to a metal, which can be much lower. Most of that search ran on a quicker network that we taught to copy the potential, which then refined the lowest. A second search tried more of the waters on each metal, and other ways of sharing them and their protons, at the minima and saddles of the likelier paths, and a third did so again at those that then seemed to decide the barrier. DFT converged those that seemed clearly lower, and ωB97M-V chose among them. B3LYP-D4 binds each of a metal's ligands about 10 kJ/mol more weakly than ωB97M-V. That, and its liking for H₃O⁺, were then allowed for in choosing those forms, the paths and the side wells. All structures are closed shells, so no path by way of radicals, or of the solid's own electrons and holes, was searched.", "structures_and_vibrations": "B3LYP-D4 in PySCF, in a C-PCM continuum of water with SMD's radii (but at least 2 Å for metals), then converged the lowest candidates, followed each saddle downhill to both its ends by relaxations in short steps, and gave the vibrations, by differences of its forces. Its basis is def2-SVP on H to F, and def2-TZVP on heavier atoms without the main groups' f functions, with diffuse functions on N, chalcogens and halogens. Every structure, vibration and energy here is from DFT or beyond. ", "energies": "Final energies are single points by PySCF, in the def2-TZVPD basis with density fitting, in SMD's continuum of water at 25 °C, with SMD18's radii for Br and I and at least 2 Å for each metal. Elements past Kr have def2's scalar-relativistic core potentials, and there is no other relativity, no spin–orbit coupling and no counterpoise correction. The second continuum is C-PCM, with 1.2 times the van der Waals radii (1.32 Å for H, and at least 2.4 Å for metals) and no surface tensions. The values in a vacuum are on the same structures. There most ions with two or more negative charges don't bind their last electrons, which only the basis holds in. CCSD(T) is a composite estimate of its basis limit in a vacuum, with ωB97M-V's solvation energy added: Hartree–Fock in quadruple zeta, MP2's correlation extrapolated from triple and quadruple zeta (both by PySCF), and Psi4's DLPNO-CCSD(T) less its local MP2 in triple zeta, with its normal cut-offs, but for a tight one on pairs and looser ones on triples. The bases are jun-cc-pV(n+d)Z for H, B to F and Al to Cl, cc-pwCVnZ for the d block, and aug-cc-pwCVnZ less its highest diffuse shell for the heavier p block, with core potentials from Cu on. The d block's outer cores and the heavier p block's d shells are correlated, and other cores are frozen. On 14 small reactions of ours, the local approximation was 0.014 eV (0.6% of their mean size) from canonical CCSD(T) on average, and at most 0.04 eV (3%), and bound every complex a little too weakly.", "charges_and_bond_orders": "Charges, Wiberg's bond orders (both in intrinsic atomic orbitals) and frontier levels are ωB97M-V's in SMD. Atoms are numbered by their lines in that point's own structure, and angles are in degrees.", "free_energies": "A free energy adds to each method's energy the zero-point and thermal terms of a rigid rotor and harmonic oscillator, with Grimme's free-rotor entropy for soft modes, at 1 mol/L. Each state is the lowest arrangement that was found for it, with no symmetry number or entropy of conformers, so values are for one bond. Changes of conformer and of hydrogen bonds, the moves of protons away from an intermediate's centre or within the reactants' and products' complexes, and a metal's uptake of water are all taken to be fast.", "barriers_and_rates": "The barrier is the largest rise in free energy along the path, from the separate reactants, their complex, or any intermediate that is reached before that rise's top. B3LYP-D4, with estimated thermal terms, judges which minima off the path are so reached. But where such a minimum seemed deep enough to raise the barrier, and its way in lay within about 30 kJ/mol of that top, ωB97M-V at 25 °C settles it for all methods. Every method's barrier is along the path that is lowest by ωB97M-V, which needn't be its own lowest. Rates are Eyring's, with no tunnelling or recrossing. The continuum is that of pure water at 25 °C at every temperature, which is a rough stand-in for a hot or concentrated bath, and its own entropy is counted in the energy. Bringing molecules together costs a gas's entropy here, so a barrier from the separate reactants probably grows too fast with temperature, by roughly 15 kJ/mol in 100 K, and these rates give no reliable activation energy."}, "known_errors": "These calculations missed their check against measurements, in every method. On 31 measured rates of molecules in water, ωB97M-V's barriers are 13 kJ/mol (17%) off on average, which is over a hundredfold in rate. It orders 49 of 53 clearly different pairs of molecules' rates rightly, but its differences are about as far off as the measured ones are large. Against 19 etch rates of Si, Ge and their compounds, each taken as one site's barrier, it's 27 kJ/mol (30%) off, and orders only 16 of 21 clear pairs rightly, so it doesn't predict selectivities. Its 22 activation energies are 30 kJ/mol (51%) too low on average. No molecule tested an oxidation, fluoride's attack on Si, or any bond of Si or Ge but Si–O, and nothing tested HfO₂, ZrO₂, a low-k film or any III–V compound but AlN. For metals, ωB97M-V's barriers are 15 kJ/mol (29%) too low on average for eight exchanges on dissolved Al and Ga. Against nine etch rates of metals' oxides they are 44 (54%) too low, and order only 8 of 14 clear pairs rightly. In our own tests, three new searches in place of the one, with an earlier and less thorough way of following them up, moved 102 barriers by 4 kJ/mol (6%) on average, 13 of them by over 10, and by at most 26. Converging and vibrating the structures again in a triple-zeta basis on every atom moved 21 smaller cases' barriers by 1.2 kJ/mol (1.4%) on average, and by at most 4. The forces leave out the grid's response. Adding it, on a finer grid, moved 34 structures' free energies by 0.3 kJ/mol on average (0.4% of a typical barrier), and by at most 3.", "separate_reactants": {"about": "The zero of every level is the cluster alone at 1 mol/L, and the etchant together with its waters at 1 mol/L, each in the continuum. The cluster's form has OH(Ga) and OH(Ga)(Ga) in place of the named form's O(Ga)(Ga) and OH₂(Ga), since none was found that is clearly lower by ωB97M-V. Its metal has taken up no more water there, so the other levels include any that it then binds.", "cluster": {"centre": "Ga6", "centre's_charge": 1.41, "centre's_neighbours": [{"atoms": "Ga6–O5", "group": "OH(Ga), which leaves", "length_ang": 1.939, "bond_order": 0.45, "charge": -0.82, "hydrogen_bonds_accepted": 0}, {"atoms": "Ga6–O7", "group": "OH", "length_ang": 1.832, "bond_order": 0.71, "charge": -0.93, "hydrogen_bonds_accepted": 0, "angle_from_the_leaving_atom": 109}, {"atoms": "Ga6–O8", "group": "OH", "length_ang": 1.834, "bond_order": 0.71, "charge": -0.94, "hydrogen_bonds_accepted": 0, "angle_from_the_leaving_atom": 111}, {"atoms": "Ga6–O9", "group": "OH", "length_ang": 1.877, "bond_order": 0.58, "charge": -0.85, "hydrogen_bonds_accepted": 1, "angle_from_the_leaving_atom": 97}], "highest_filled_eV": -10.924, "lowest_empty_eV": 0.273}, "etchant_with_its_waters": {"molecules": "H₂O₂ + 3 H₂O", "highest_filled_eV": -10.452}}, "mechanism": "binding first: the metal takes a new group, beside its waters or in place of one, and the bond breaks afterwards", "lowest_path_found": [{"point": "the reactants' complex", "molecules": "Ga₂H₈O₇ + H₂O₂ + 3 H₂O", "free_energy_at_25_C_kJ_per_mol": {"ωB97M-V": -0.2, "PBE0-D3(BJ)": -10.3, "r²SCAN-D4": -13.8, "LC-ωPBE-D3(BJ)": -1.3, "ωB97M-V in C-PCM": -9.4}, "energy_without_thermal_terms_by_ωB97M-V_kJ_per_mol": -76.0, "centre": "Ga6", "centre's_charge": 1.39, "centre's_neighbours": [{"atoms": "Ga6–O5", "group": "OH(Ga), which leaves", "length_ang": 1.912, "bond_order": 0.48, "charge": -0.84, "hydrogen_bonds_accepted": 0}, {"atoms": "Ga6–O7", "group": "OH", "length_ang": 1.855, "bond_order": 0.63, "charge": -0.88, "hydrogen_bonds_accepted": 1, "angle_from_the_leaving_atom": 107}, {"atoms": "Ga6–O8", "group": "OH", "length_ang": 1.855, "bond_order": 0.64, "charge": -0.88, "hydrogen_bonds_accepted": 1, "angle_from_the_leaving_atom": 104}, {"atoms": "Ga6–O9", "group": "OH", "length_ang": 1.841, "bond_order": 0.7, "charge": -0.94, "hydrogen_bonds_accepted": 0, "angle_from_the_leaving_atom": 108}]}, {"point": "saddle 1", "what": "Between the two ends of its descents, Ga6–O10 forms.", "unstable_mode_per_cm": "55i", "that_mode_mostly_changes": ["Ga6–O10"], "free_energy_at_25_C_kJ_per_mol": {"ωB97M-V": 15.5, "PBE0-D3(BJ)": 15.4, "r²SCAN-D4": 5.2, "LC-ωPBE-D3(BJ)": 21.6, "ωB97M-V in C-PCM": 3.8}, "energy_without_thermal_terms_by_ωB97M-V_kJ_per_mol": -58.3, "centre": "Ga6", "centre's_charge": 1.36, "centre's_neighbours": [{"atoms": "Ga6–O5", "group": "OH(Ga), which leaves", "length_ang": 1.906, "bond_order": 0.5, "charge": -0.83, "hydrogen_bonds_accepted": 0}, {"atoms": "Ga6–O7", "group": "OH", "length_ang": 1.823, "bond_order": 0.73, "charge": -0.93, "hydrogen_bonds_accepted": 0, "angle_from_the_leaving_atom": 116}, {"atoms": "Ga6–O8", "group": "OH", "length_ang": 1.84, "bond_order": 0.68, "charge": -0.87, "hydrogen_bonds_accepted": 1, "angle_from_the_leaving_atom": 112}, {"atoms": "Ga6–O9", "group": "OH₂", "length_ang": 1.961, "bond_order": 0.44, "charge": -0.72, "hydrogen_bonds_accepted": 0, "angle_from_the_leaving_atom": 95}, {"atoms": "Ga6–O10", "group": "OH(O)", "length_ang": 2.797, "bond_order": 0.1, "charge": -0.42, "hydrogen_bonds_accepted": 0, "angle_from_the_leaving_atom": 73}], "other_imaginary_modes_counted_as_real_per_cm": ["23i"]}, {"point": "intermediate 1", "what": "an intermediate with the bond whole, and a new group other than water on the metal", "molecules": "Ga₂H₁₀O₉ + 3 H₂O", "free_energy_at_25_C_kJ_per_mol": {"ωB97M-V": 3.8, "PBE0-D3(BJ)": 4.7, "r²SCAN-D4": -10.4, "LC-ωPBE-D3(BJ)": 12.2, "ωB97M-V in C-PCM": -6.8}, "energy_without_thermal_terms_by_ωB97M-V_kJ_per_mol": -84.4, "centre": "Ga6", "centre's_charge": 1.34, "centre's_neighbours": [{"atoms": "Ga6–O5", "group": "OH(Ga), which leaves", "length_ang": 1.922, "bond_order": 0.46, "charge": -0.81, "hydrogen_bonds_accepted": 0}, {"atoms": "Ga6–O7", "group": "OH", "length_ang": 1.837, "bond_order": 0.71, "charge": -0.93, "hydrogen_bonds_accepted": 0, "angle_from_the_leaving_atom": 114}, {"atoms": "Ga6–O8", "group": "OH", "length_ang": 1.853, "bond_order": 0.65, "charge": -0.88, "hydrogen_bonds_accepted": 1, "angle_from_the_leaving_atom": 124}, {"atoms": "Ga6–O10", "group": "OH(O)", "length_ang": 2.161, "bond_order": 0.3, "charge": -0.37, "hydrogen_bonds_accepted": 0, "angle_from_the_leaving_atom": 85}, {"atoms": "Ga6–O13", "group": "OH₂", "length_ang": 2.059, "bond_order": 0.36, "charge": -0.71, "hydrogen_bonds_accepted": 0, "angle_from_the_leaving_atom": 86}]}, {"point": "saddle 2", "what": "Between the two ends of its descents, H18 moves from O12 to O4 and H25 moves from O10 to O12.", "unstable_mode_per_cm": "435i", "that_mode_mostly_changes": ["O10–H25", "O12–H25"], "free_energy_at_25_C_kJ_per_mol": {"ωB97M-V": 16.8, "PBE0-D3(BJ)": 5.3, "r²SCAN-D4": -4.4, "LC-ωPBE-D3(BJ)": 16.5, "ωB97M-V in C-PCM": 14.0}, "energy_without_thermal_terms_by_ωB97M-V_kJ_per_mol": -56.4, "centre": "Ga6", "centre's_charge": 1.39, "centre's_neighbours": [{"atoms": "Ga6–O5", "group": "OH(Ga), which leaves", "length_ang": 1.887, "bond_order": 0.52, "charge": -0.83, "hydrogen_bonds_accepted": 0}, {"atoms": "Ga6–O7", "group": "OH", "length_ang": 1.826, "bond_order": 0.73, "charge": -0.92, "hydrogen_bonds_accepted": 0, "angle_from_the_leaving_atom": 107}, {"atoms": "Ga6–O8", "group": "OH", "length_ang": 1.835, "bond_order": 0.68, "charge": -0.89, "hydrogen_bonds_accepted": 1, "angle_from_the_leaving_atom": 106}, {"atoms": "Ga6–O10", "group": "O(O)", "length_ang": 1.94, "bond_order": 0.46, "charge": -0.44, "hydrogen_bonds_accepted": 1, "angle_from_the_leaving_atom": 103}], "other_changing_bonds": [{"atoms": "O4–H18", "length_ang": 1.518, "bond_order": 0.19}, {"atoms": "O10–H25", "length_ang": 1.214, "bond_order": 0.4}, {"atoms": "O12–H18", "length_ang": 1.033, "bond_order": 0.64}, {"atoms": "O12–H25", "length_ang": 1.198, "bond_order": 0.43}]}, {"point": "intermediate 2", "what": "an intermediate with the bond whole, and a new group other than water on the metal", "molecules": "Ga₂H₈O₈ + 4 H₂O", "free_energy_at_25_C_kJ_per_mol": {"ωB97M-V": 0.6, "PBE0-D3(BJ)": -6.7, "r²SCAN-D4": -14.4, "LC-ωPBE-D3(BJ)": 3.4, "ωB97M-V in C-PCM": -9.4}, "energy_without_thermal_terms_by_ωB97M-V_kJ_per_mol": -78.8, "centre": "Ga6", "centre's_charge": 1.37, "centre's_neighbours": [{"atoms": "Ga6–O5", "group": "OH(Ga), which leaves", "length_ang": 1.909, "bond_order": 0.48, "charge": -0.84, "hydrogen_bonds_accepted": 0}, {"atoms": "Ga6–O7", "group": "OH", "length_ang": 1.845, "bond_order": 0.66, "charge": -0.89, "hydrogen_bonds_accepted": 1, "angle_from_the_leaving_atom": 103}, {"atoms": "Ga6–O8", "group": "OH", "length_ang": 1.835, "bond_order": 0.72, "charge": -0.93, "hydrogen_bonds_accepted": 0, "angle_from_the_leaving_atom": 111}, {"atoms": "Ga6–O10", "group": "O(O)", "length_ang": 1.887, "bond_order": 0.56, "charge": -0.53, "hydrogen_bonds_accepted": 1, "angle_from_the_leaving_atom": 104}]}, {"point": "saddle 3", "what": "Between the two ends of its descents, Ga6–O5 breaks.", "unstable_mode_per_cm": "83i", "that_mode_mostly_changes": ["O5–Ga6"], "free_energy_at_25_C_kJ_per_mol": {"ωB97M-V": 34.2, "PBE0-D3(BJ)": 31.0, "r²SCAN-D4": 20.3, "LC-ωPBE-D3(BJ)": 39.3, "ωB97M-V in C-PCM": 22.3}, "energy_without_thermal_terms_by_ωB97M-V_kJ_per_mol": -44.0, "centre": "Ga6", "centre's_charge": 1.34, "centre's_neighbours": [{"atoms": "Ga6–O5", "group": "OH(Ga), which leaves", "length_ang": 2.763, "bond_order": 0.12, "charge": -0.88, "hydrogen_bonds_accepted": 0}, {"atoms": "Ga6–O7", "group": "OH", "length_ang": 1.861, "bond_order": 0.62, "charge": -0.86, "hydrogen_bonds_accepted": 1, "angle_from_the_leaving_atom": 77}, {"atoms": "Ga6–O8", "group": "OH", "length_ang": 1.827, "bond_order": 0.73, "charge": -0.93, "hydrogen_bonds_accepted": 0, "angle_from_the_leaving_atom": 74}, {"atoms": "Ga6–O9", "group": "OH₂", "length_ang": 1.945, "bond_order": 0.45, "charge": -0.72, "hydrogen_bonds_accepted": 0, "angle_from_the_leaving_atom": 84}, {"atoms": "Ga6–O10", "group": "O(O)", "length_ang": 1.908, "bond_order": 0.54, "charge": -0.53, "hydrogen_bonds_accepted": 1, "angle_from_the_leaving_atom": 175}]}, {"point": "the products' complex", "molecules": "GaH₅O₅ + GaH₅O₄ + 3 H₂O", "free_energy_at_25_C_kJ_per_mol": {"ωB97M-V": 19.0, "PBE0-D3(BJ)": 8.4, "r²SCAN-D4": 2.6, "LC-ωPBE-D3(BJ)": 18.8, "ωB97M-V in C-PCM": 13.5}, "energy_without_thermal_terms_by_ωB97M-V_kJ_per_mol": -56.1, "centre": "Ga6", "centre's_charge": 1.38, "centre's_neighbours": [{"atoms": "Ga6–O5", "group": "OH(Ga), which leaves", "length_ang": 3.844, "bond_order": 0, "charge": -0.89, "hydrogen_bonds_accepted": 1}, {"atoms": "Ga6–O7", "group": "OH", "length_ang": 1.859, "bond_order": 0.62, "charge": -0.86, "hydrogen_bonds_accepted": 1}, {"atoms": "Ga6–O8", "group": "OH", "length_ang": 1.844, "bond_order": 0.68, "charge": -0.88, "hydrogen_bonds_accepted": 1}, {"atoms": "Ga6–O9", "group": "OH₂", "length_ang": 1.926, "bond_order": 0.48, "charge": -0.73, "hydrogen_bonds_accepted": 0}, {"atoms": "Ga6–O10", "group": "O(O)", "length_ang": 1.867, "bond_order": 0.64, "charge": -0.57, "hydrogen_bonds_accepted": 0}]}], "barrier": {"at_25_C_kJ_per_mol": {"ωB97M-V": 34.3, "PBE0-D3(BJ)": 41.3, "r²SCAN-D4": 34.7, "LC-ωPBE-D3(BJ)": 40.6, "ωB97M-V in C-PCM": 31.7}, "range_over_the_methods_kJ_per_mol": 9.6, "that_range_as_percent_of_ωB97M-V's_barrier": 28, "by_ωB97M-V_it_runs": "from the reactants' complex to saddle 3", "its_parts_by_ωB97M-V_kJ_per_mol": {"energy_in_a_vacuum": 24.7, "the_continuum": 7.2, "zero_point_energy": -0.4, "thermal_enthalpy": -1.9, "minus_T_times_entropy": 4.7}, "the_same_rise_by_the_structures'_B3LYP-D4_kJ_per_mol": 42.6}, "rates": [{"celsius": 25, "barrier_by_ωB97M-V_kJ_per_mol": 34.3, "log10_of_the_rate_per_second_with_1_mol_per_L_of_etchant": {"ωB97M-V": 6.8, "PBE0-D3(BJ)": 5.6, "r²SCAN-D4": 6.7, "LC-ωPBE-D3(BJ)": 5.7, "ωB97M-V in C-PCM": 7.2}}, {"celsius": 80, "barrier_by_ωB97M-V_kJ_per_mol": 47.3, "log10_of_the_rate_per_second_with_1_mol_per_L_of_etchant": {"ωB97M-V": 5.9, "PBE0-D3(BJ)": 6.3, "r²SCAN-D4": 7.7, "LC-ωPBE-D3(BJ)": 5.1, "ωB97M-V in C-PCM": 7.6}}], "net_reaction": {"about": "That bond's reaction with the neutral reagent, between separate molecules in the continuum with no explicit water, each at 1 mol/L but for water, which is pure. The form of [OH][Ga]([OH])(<-[OH2])[O][Ga]([OH])([OH])<-[OH2] that is used has OH(Ga) and OH(Ga)(Ga) in place of the named form's O(Ga)(Ga) and OH₂(Ga), since none was found that is clearly lower by ωB97M-V. Against eight measured equilibria, ωB97M-V's net reactions are 28 kJ/mol (109%) too favourable for the four in which HF replaces a borate's OH, and 6 (47%) off on average for the rest.", "smiles": "OO + [OH][Ga]([OH])(<-[OH2])[O][Ga]([OH])([OH])<-[OH2] >> O[O][Ga]([OH])([OH])<-[OH2] + [OH][Ga]([OH])([OH])<-[OH2]", "free_energy_at_25_C_kJ_per_mol": {"ωB97M-V": 47.5, "PBE0-D3(BJ)": 55.0, "r²SCAN-D4": 52.2, "LC-ωPBE-D3(BJ)": 53.4, "CCSD(T)": 43.2, "ωB97M-V in C-PCM": 57.2}, "energy_without_thermal_terms_by_ωB97M-V_kJ_per_mol": 59.3}, "other_saddles_or_held_points": {"about": "These are the structures' own B3LYP-D4 energies, with no thermal terms, above the reactants' complex. None is on the paths above.", "list": [{"between": ["the products' complex", "intermediate 1"], "is_a_saddle": true, "energy_kJ_per_mol": 68.2, "changing_bonds_ang": ["O–Ga 2.60"]}]}, "starts_in_the_search": 11127, "series": ["M(OH)₂(H₂O)–OM(OH)₂(H₂O), in which what changes is the element M", "Ga(OH)₂(H₂O) bound to a metal through O, in which what changes is the group that leaves", "Ga(OH)₂(H₂O)–OGa(OH)₂(H₂O) with each etchant"], "structures_ang": {"the separate cluster": ["O 1.829 2.489 -0.461", "Ga 1.471 0.730 -0.141", "O 2.714 -0.422 0.533", "O 0.746 0.030 -1.801", "O -0.100 0.501 0.913", "Ga -1.628 -0.670 0.683", "O -3.132 0.210 1.251", "O -1.444 -2.190 1.691", "O -1.469 -0.899 -1.173", "H 2.620 2.787 0.013", "H 3.601 -0.238 0.189", "H -0.212 -0.399 -1.641", "H 0.670 0.684 -2.516", "H -3.333 0.975 0.692", "H -0.655 -2.691 1.438", "H -0.054 0.915 1.790", "H -1.624 -1.813 -1.457"], "the reactants' complex": ["O 0.984 2.126 2.199", "Ga 1.078 1.178 0.643", "O 2.611 1.172 -0.378", "O -0.233 1.861 -0.596", "O 0.547 -0.582 1.047", "Ga -1.220 -1.242 1.359", "O -2.180 0.134 2.149", "O -1.871 -1.588 -0.343", "O -1.095 -2.810 2.316", "O 2.372 0.177 -2.813", "O 1.627 -1.045 -2.640", "O -0.837 -0.098 -2.214", "O -2.379 2.356 0.735", "O 2.081 -2.285 -0.236", "H 1.291 3.038 2.086", "H 3.367 0.789 0.092", "H -1.105 2.111 -0.125", "H -0.481 1.178 -1.298", "H -1.905 0.304 3.063", "H -2.823 -1.764 -0.360", "H 1.147 -1.260 0.606", "H -0.863 -2.647 3.242", "H 2.478 0.521 -1.873", "H 0.684 -0.725 -2.547", "H -1.439 0.038 -2.961", "H -1.312 -0.695 -1.552", "H -2.365 1.526 1.299", "H -3.192 2.303 0.210", "H 3.012 -2.204 0.022", "H 2.021 -1.867 -1.131"], "saddle 1": ["O -0.756 1.785 2.602", "Ga 0.062 0.146 2.312", "O -0.458 -1.244 3.391", "O 1.914 0.315 2.219", "O -0.291 -0.249 0.466", "Ga 0.716 0.418 -1.008", "O 0.835 2.233 -1.134", "O 0.530 -0.624 -2.513", "O 2.469 -0.058 -0.269", "O -1.972 0.995 -1.523", "O -2.655 -0.075 -0.819", "O -1.601 2.867 0.313", "O 3.060 -2.544 -0.955", "O -1.805 -1.957 -2.454", "H -1.409 1.748 3.317", "H -1.378 -1.147 3.677", "H 2.362 -3.157 -0.673", "H 2.376 -0.200 2.897", "H -2.467 -0.841 -1.445", "H 1.269 -1.246 -2.601", "H 2.726 -1.006 -0.472", "H 2.400 0.035 0.745", "H -1.970 1.719 -0.830", "H -1.249 -0.307 0.229", "H 0.077 2.656 -0.690", "H -2.196 3.612 0.481", "H 3.877 -2.910 -0.580", "H -1.349 2.493 1.207", "H -0.917 -1.514 -2.550", "H -2.199 -1.943 -3.340"], "intermediate 1": ["O -1.579 -1.946 -1.607", "Ga -1.443 -1.110 0.034", "O -1.937 0.664 0.169", "O -2.161 -1.936 1.526", "O 0.470 -1.120 0.249", "Ga 1.641 0.402 0.344", "O 3.151 0.110 1.349", "O 1.201 2.076 -0.319", "O -0.751 1.875 -2.107", "O 0.577 0.882 2.163", "O -0.522 1.804 2.048", "O -0.484 -1.089 3.443", "O 2.353 -0.209 -1.489", "O 0.271 -0.491 -3.053", "H -2.477 -1.922 -1.971", "H -1.694 1.149 -0.648", "H -2.174 -2.902 1.446", "H -1.158 -1.459 2.805", "H 3.833 -0.336 0.826", "H 0.774 2.606 0.373", "H -0.930 2.715 -2.555", "H 0.017 2.041 -1.487", "H 0.886 -1.867 -0.210", "H -1.106 1.382 1.328", "H 0.185 0.096 2.690", "H -0.991 -0.784 4.212", "H 1.582 -0.349 -2.138", "H 2.960 0.421 -1.911", "H -0.124 0.399 -2.893", "H -0.374 -1.101 -2.615"], "saddle 2": ["O -1.800 -1.875 -1.390", "Ga -1.306 -0.889 0.086", "O -1.737 0.923 0.034", "O -1.866 -1.518 1.744", "O 0.594 -0.881 0.043", "Ga 1.741 0.439 0.753", "O 3.074 -0.432 1.648", "O 2.086 1.611 -0.616", "O -0.462 -0.587 -3.433", "O 0.657 1.287 2.120", "O -0.223 2.329 1.650", "O -0.642 -0.177 3.528", "O 1.592 -1.840 -2.189", "O -0.223 1.846 -2.102", "H -2.758 -2.008 -1.437", "H -2.687 1.095 0.123", "H -1.772 -2.479 1.839", "H -1.180 -0.760 2.866", "H 3.788 0.169 1.910", "H 2.538 2.416 -0.322", "H -1.060 -1.057 -2.801", "H -0.363 0.312 -3.033", "H 0.988 -1.290 -0.791", "H -0.866 1.832 1.049", "H 0.002 0.573 2.851", "H -1.283 0.329 4.053", "H 0.941 -1.380 -2.784", "H 2.450 -1.429 -2.376", "H 0.644 1.827 -1.631", "H -0.864 1.613 -1.393"], "intermediate 2": ["O -2.012 -0.229 -2.040", "Ga -1.352 0.584 -0.533", "O -1.909 2.212 0.107", "O -1.689 -0.747 0.810", "O 0.515 0.821 -0.658", "Ga 1.694 0.971 0.835", "O 2.037 -0.792 1.254", "O 3.102 2.083 0.450", "O -0.332 -2.360 -2.264", "O 0.630 1.773 2.172", "O 0.119 3.047 1.686", "O -1.339 0.290 3.157", "O 1.691 -0.576 -2.553", "O 0.123 -2.540 0.495", "H -1.950 0.336 -2.825", "H -2.796 2.188 0.497", "H -1.013 -1.517 0.740", "H -1.619 -0.374 1.753", "H 2.722 -0.924 1.926", "H 3.744 1.653 -0.134", "H -1.043 -1.666 -2.274", "H -0.626 -3.070 -2.853", "H 0.949 0.331 -1.422", "H -0.683 2.777 1.155", "H -2.069 0.863 3.440", "H -0.611 0.907 2.860", "H 1.036 -1.316 -2.600", "H 1.675 -0.164 -3.430", "H 0.100 -2.580 -0.487", "H 0.906 -1.980 0.739"], "saddle 3": ["O 0.301 0.237 -4.573", "Ga -0.044 0.504 -2.798", "O 0.894 1.812 -1.862", "O 0.388 -1.211 -1.983", "O -1.737 0.833 -2.136", "Ga -1.660 0.347 0.582", "O -1.416 -1.351 -0.141", "O -3.096 1.438 0.292", "O 0.011 1.341 0.515", "O -1.721 -0.089 2.439", "O -1.615 1.137 3.214", "O 2.706 -1.159 -0.770", "O 1.947 -0.072 1.623", "O 0.354 -1.660 3.058", "H 0.226 1.059 -5.081", "H 1.857 1.725 -1.927", "H -0.293 -1.365 -1.237", "H 0.480 -1.694 4.018", "H -1.217 -1.994 0.557", "H -3.082 1.669 -0.651", "H 0.759 0.854 0.979", "H 0.380 1.588 -0.408", "H -2.398 0.221 -2.491", "H -2.534 1.280 3.499", "H 1.299 -1.229 -1.543", "H 2.506 -0.806 0.133", "H 2.593 0.399 2.172", "H 1.455 -0.691 2.234", "H -0.453 -1.093 2.912", "H 3.107 -2.029 -0.625"], "the products' complex": ["O 0.578 0.068 -4.378", "Ga -0.204 0.267 -2.731", "O 0.669 1.578 -1.743", "O 0.127 -1.320 -1.681", "O -2.030 0.558 -2.664", "Ga -1.511 0.338 1.139", "O -1.416 -1.341 0.346", "O -1.575 0.093 2.965", "O 0.098 1.311 0.718", "O -2.942 1.316 0.446", "O -2.511 2.200 -0.629", "O 2.516 -1.445 -0.613", "O 2.119 -0.051 1.725", "O 0.646 -1.334 3.557", "H 0.025 -0.455 -4.978", "H 0.512 2.475 -2.075", "H -0.497 -1.374 -0.863", "H -0.190 -0.806 3.444", "H -1.152 -2.027 0.978", "H -1.642 0.930 3.449", "H 0.909 0.867 1.112", "H 0.306 1.461 -0.285", "H -2.551 -0.258 -2.703", "H -2.399 1.573 -1.403", "H 1.067 -1.373 -1.313", "H 3.177 -0.965 -1.135", "H 2.858 0.430 2.128", "H 1.670 -0.551 2.464", "H 0.902 -1.218 4.485", "H 2.445 -0.945 0.238"]}, "run_times": ["search by a learned potential (OrbMol-v2) plus a model of solvation (30 atoms): 776 s on 32 vCPUs (AMD EPYC).", "convergence of saddles, with the descents to their ends, by B3LYP-D4 in C-PCM water, in PySCF, 4 runs (30 atoms): 898 to 1,100 s each on 16 vCPUs (AMD EPYC, Intel Xeon).", "relaxation of the lowest candidates by B3LYP-D4 in C-PCM water, in PySCF, 6 runs (30 atoms): 464 to 831 s each on 16 vCPUs (AMD EPYC, Intel Xeon).", "search by a learned potential (OrbMol-v2) plus a model of solvation, 8 runs (11 to 30 atoms): 89 to 1,707 s each on 16 vCPUs (AMD EPYC, Intel Xeon).", "vibrations by B3LYP-D4 in C-PCM water, in PySCF, 8 runs (30 atoms): 929 to 1,177 s each on 32 vCPUs (AMD EPYC, Intel Xeon).", "def2-TZVPD single points in PySCF, in four functionals in SMD water, and in ωB97M-V also in C-PCM and a vacuum, 10 runs (30 atoms): 815 to 1,244 s each on 8 vCPUs (AMD EPYC, Intel Xeon).", "relaxation of the lowest candidates by B3LYP-D4 in C-PCM water, in PySCF, 2 runs (17 atoms): 190 to 328 s each on 8 vCPUs (Intel Xeon).", "vibrations by B3LYP-D4 in C-PCM water, in PySCF, 2 runs (17 atoms): 333 to 353 s each on 16 vCPUs (AMD EPYC, Intel Xeon).", "def2-TZVPD single points in PySCF, in four functionals in SMD water, and in ωB97M-V also in C-PCM and a vacuum, 6 runs (4 to 17 atoms): 22 to 477 s each on 4 vCPUs (AMD EPYC, Intel Xeon).", "relaxation of the lowest candidates by B3LYP-D4 in C-PCM water, in PySCF, 4 runs (4 to 13 atoms): 19 to 161 s each on 4 vCPUs (AMD EPYC, Intel Xeon).", "vibrations by B3LYP-D4 in C-PCM water, in PySCF, 4 runs (4 to 13 atoms): 13 to 250 s each on 4 vCPUs (AMD EPYC, Intel Xeon).", "search by a learned potential (OrbMol-v2) plus a model of solvation, 2 runs (4 to 10 atoms): 60 to 220 s each on 4 vCPUs (AMD EPYC)."]}